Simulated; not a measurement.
{"formula": "AgSn2Se3S", "space_group": "R-3m", "property": "electric field gradients and quadrupole couplings", "method": {"name": "r²SCAN+rVV10", "program": "dft", "known_error": "In our tests on 74 crystals, 83 quadrupole couplings of various elements lay typically 10% from the measured ones, and within 25% four times in five, though small ones can be far off."}, "notes": ["The gradients are for atoms at rest. Vzz is the tensor's principal value of largest size. A coupling is the size of eQVzz/h, for the isotope's tabulated quadrupole moment Q (Stone, IAEA, INDC(NDS)-0833, 2021). A site's number counts its element's sites in the structure's order.", "Spin–orbit coupling is left out, which can move the gradients at and beside Sn. In our tests it moved some heavy elements' by next to nothing, and Bi's in Bi₂Se₃ by over half."], "caution": "Some of these results are doubtful; see the notes after them.", "values": {"sites": {"Ag": {"Vzz_1e21_V_per_m2": -5.05, "asymmetry": 0.0}, "Sn1": {"Vzz_1e21_V_per_m2": -1.09, "asymmetry": 0.0}, "Sn2": {"Vzz_1e21_V_per_m2": 2.1, "asymmetry": 0.86}, "Se": {"Vzz_1e21_V_per_m2": -3.17, "asymmetry": 0.01}, "S": {"Vzz_1e21_V_per_m2": -1.26, "asymmetry": 0.0, "Vzz_axis": "along c (towards a neighbouring Ag)", "isotope": "33S", "quadrupole_coupling_size_MHz": 2.12, "highest_NQR_line_MHz": 1.06}}}, "structure": {"cell": {"a": 7.897, "c": 19.683}, "sites": [["Ag", "6c", 0, 0, 0.3591], ["Sn", "3a", 0, 0, 0], ["Sn", "9d", 0.5, 0, 0.5], ["Se", "18h", 0.1619, 0.8381, 0.0841], ["S", "6c", 0, 0, 0.2364]], "relaxed_in": "r²SCAN+rVV10", "starting_structure": "a calculated one from the Alexandria database"}, "ground_state": {"method": "r²SCAN+rVV10", "program": "dft", "energy_above_hull_meV_per_atom": 55, "magnetic_order": "none"}, "notes_on_the_results": {"notes": ["At S, a coarser mesh of k-points changes the gradient by 8%.", "By Löwdin's projections, S's p orbital along the axis of Vzz holds 1.61 electrons, and the two across it 1.52 each on average. These counts move charge from anions to cations, so they compare only between sites with like neighbours, and to about 0.03 electron. In our tests an imbalance of under 0.2 electron followed the gradient poorly.", "At Ag, Sn1, Sn2 and Se, a coarser mesh of k-points may change the gradient by up to a quarter, or by 0.04 × 10²¹ V/m² where it is small.", "Where the asymmetry is near 1, Vzz's sign and axis say little."]}, "run_times": {"this_property": ["r²SCAN+rVV10 single point with electric field gradients, 2 runs (14 atoms): 10 s (8×8×8 k-mesh) and 19 s (320 k-points) on 16 vCPUs.", "r²SCAN+rVV10 single point (14 atoms, 320 k-points): 24 s on 16 vCPUs (Intel Xeon).", "Together these used 14 vCPU-minutes."]}}